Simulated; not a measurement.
{"formula": "Ca8AsP3I4", "space_group": "R-3m", "property": "point defect", "of": {"defect": "O on As's site"}, "method": {"name": "r²SCAN+rVV10 supercell at one k-point, searched from several starting structures in PBEsol, corrected for its size, and set against HSE06's band edges", "program": "VASP 6.6.1, with our DFT code for the band edges and the permittivity, and pydefect 0.10.1 for the correction"}, "notes": ["Charges from +1 to −1 were calculated, in a supercell of 64 atoms whose images lie 12.4 Å apart. There, at one mean-value k-point, away from Γ, VASP relaxed ten defect structures with PBEsol, and then, with r²SCAN+rVV10, the best at each charge that the defect held. A relaxation stops, often at its first step in the second functional, once it is predicted to gain under 4 meV more in the first or 8 meV in the second, and that gain is counted. One that runs out of steps may have up to 50 meV left. The size correction (after Kumagai and Oba) uses a static permittivity of 9.9 to 11.7 by axis.", "Only the nearest neighbours are listed, so longer bonds may be left out.", "The remaining notes are on the crystal's structure and ground state.", "The gap in r²SCAN+rVV10 is typically 20 to 30% too narrow, by our tests."], "caution": "Some of these results are doubtful; see the notes after them.", "structure": {"cell": {"a": 8.6, "c": 22.118}, "sites": [["Ca", "6c", 0, 0, 0.2697], ["Ca", "18h", 0.1648, 0.8352, 0.6026], ["As", "3a", 0, 0, 0], ["P", "9e", 0.5, 0, 0], ["I", "3b", 0, 0, 0.5], ["I", "9d", 0.5, 0, 0.5]], "relaxed_in": "r²SCAN+rVV10", "starting_structure": "a calculated one from the Alexandria database"}, "values": {"host_band_gap_eV": 2.27, "stable_charges": [1, 0], "further_charges_may_be_stable": true, "transition_levels": [{"charges": "+1/0", "above_valence_band_eV": 2.15, "below_conduction_band_eV": 0.12}], "formation_energy_with_fermi_level_at_valence_band_top_eV": {"+1": -0.35, "0": 1.8}, "formation_energy_with_fermi_level_in_mid_gap_eV": 0.78, "growth_for_these_energies": {"favours_the_defect": "most", "chemical_potentials_from_elements_at_0_K_eV": {"O": -6.56, "As": -3.74}, "in_equilibrium_with": ["elemental Ca", "solid Ca₂AsI from the Materials Project", "solid CaO from the Materials Project", "solid Ca₃AsI₃ from the Materials Project"]}, "unpaired_electrons": {"+1": 0, "0": 1}}, "ground_state": {"method": "r²SCAN+rVV10", "program": "our DFT code", "energy_above_hull_meV_per_atom": 1, "magnetic_order": "none"}, "notes_on_the_results": {"notes": ["Aligned by the mean electrostatic potential, HSE06's valence-band top lies 0.25 eV below r²SCAN+rVV10's, and its conduction-band bottom 0.19 eV above r²SCAN+rVV10's, whose gap is 1.83 eV with the supercell's settings. These values leave out spin–orbit coupling, which narrows the ground state's gap by 0.06 eV. Unless it is said below, a deep level stays put while those edges move, so its depth changes by that edge's shift.", "At a charge of +1, it has 3 Ca at 2.28 Å, where As had 6 Ca at 2.88 Å (of which 3 Ca are now 3.33 to 3.38 Å away), and lies 0.5 Å off the site. At a charge of 0, with one unpaired electron and 73% of the atoms' spin on three Ca and one O, it has 3 Ca at 2.23 Å, where As had 6 Ca at 2.88 Å (of which 3 Ca are now 3.48 to 3.51 Å away), and lies 0.9 Å off the site.", "At a charge of −1 the extra electrons spread widely from each of the search's usual starting structures that settled in PBEsol, whose conduction band lies too low. So three distorted starting structures were relaxed again at a k-point where that band lies 0.35 eV higher. None gave a settled structure with those electrons localised in the gap. A DX centre isn't ruled out.", "I₂ and O₂ are taken as no richer than at 1000 K and 1 bar, and all else is at 0 K. With the Fermi level less than 0.35 eV above the valence-band top its energy is below zero, so it would form until it had pushed the Fermi level back."], "on_the_method": {"known_error": "Twenty donors' levels were 0.15 eV from measured ones on average, but the seven deeper than 0.1 eV were 0.4 off and the worst 1.4; formation energies were 0.5 eV off for Schottky and Frenkel pairs, nearly all in halides, and a like calculation of neutral oxygen vacancies was 0.8 eV off."}}, "run_times": {"this_property": ["Our DFT code, r²SCAN single point, 2 runs (16 atoms): 11 s (25 k-points) and 24 s (108 k-points) on 4 vCPUs (Intel Xeon).", "Our DFT code, r²SCAN single point with band energies (16 atoms, 25 k-points, bands at 35 k-points): 10 s on 16 vCPUs (Intel Xeon).", "Our DFT code, r²SCAN single point with band energies, 2 runs (16 atoms): 10 s (25 k-points, bands at 3 k-points) and 22 s (50 k-points, bands at 4 k-points) on 4 vCPUs (Intel Xeon).", "Our DFT code, HSE06 single point (16 atoms, 25 k-points): 54 s on 16 vCPUs (Intel Xeon).", "Our DFT code, r²SCAN DFPT Γ-point phonons, permittivity and Born charges with their ground state (16 atoms, 50 k-points, further k-points of its own for the field's response): 1.8 min on 16 vCPUs (Intel Xeon).", "pydefect, finite-size charge corrections, 12 runs: 2 s each on 4 vCPUs, summing to 24 s.", "Its runs, timed or not, include those on the perfect crystal, and any on an element, but not those behind its hull of competing phases."]}}